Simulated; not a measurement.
{"film": "amorphous In–Ga–Zn oxide (In:Ga:Zn = 2:3:1)", "defect": "an oxygen vacancy", "method": "Plane-wave PAW DFT in VASP 6.6.1, with the potentials In_d, Ga_d_GW, Zn, O and H, at 450 eV, in a periodic amorphous cell of about 72 metal atoms, made self-consistent at the one k-point (¼, ¼, ¼). Each run begins with a rough one in PBEsol, which in a charged cell gives a BRMIX warning, as it starts from neutral atoms. Every run is a single point at a structure that r²SCAN relaxed in our DFT code, in a cell that a learned potential had quenched. A defect's structure is a minimum from a search about one site. It needn't be the lowest there, nor its charge the stable one. The cell has one defect for about 100 O, and a uniform background cancels any charge. Its O are matched to the perfect film's by the least movement, which also names any vacant site, and a distance from the defect is from the nearest of that site and its H. r²SCAN and LAK are meta-GGAs, and HSE06 is a screened hybrid. A quadrupole coupling, as NMR sees it, is C_Q = eQV_zz/h, where V_zz is the largest principal value in size of the electric field gradient at the nucleus, with the atoms at rest and no spin. η is that tensor's asymmetry, from 0 to 1, and near 1 the sign of C_Q means little. Q is 2.85783 for ²H, −25.58 for ¹⁷O, 772 for ¹¹⁵In, 107 for ⁷¹Ga and 122 for ⁶⁷Zn, in mb (Pyykkö, Mol. Phys. 116, 1328, 2018), the last good to 8%. The cores are frozen, so their polarisation is left out. The atoms described are any H, any hydroxyl's O, the nearest metal to any H on metal and, where electrons are trapped, the nearby metal or pair of metals whose spheres gain most s electrons in r²SCAN. Beside an H, those must also match the metals that hold the electrons in our DFT code. If that leaves no O or no metal, the most changed one is added, which is that within 4 Å whose 1s level the defect moves most, up or down. In, Ga and Zn count as bonded to O within 2.65, 2.35 and 2.5 Å, and to H within 2.45, 2.2 and 2.25, and H to O within 1.3.", "film's_making": "The film is modelled by 8 cubic, periodic and stoichiometric cells of 174 atoms, with no surface and no hydrogen of their own. A learned potential cooled each from a melt, at 10 K/ps from 1,900 to 700 K, at no pressure. r²SCAN relaxed the cells to zero pressure, though a cube keeps a shear stress of about 1 GPa, and aged them: it put a vacancy (neutral, and +2) or a proton at each O, or a hydride beside each metal atom, relaxed, undid that and relaxed again, and kept any form that was over 0.04 eV lower with no O–O or metal–metal bond. A wider search can still find lower ones. A sputtered or ALD film isn't made so, and its structure may differ.", "known_errors": "Against PySCF's r²SCAN with all electrons in 11 small molecules, the gradients at In, Ga and Zn were on average 10 to 12% too small with the usual potentials, and 2 to 4% with semicore ones, which free the next s and p shells. With either they were about 4% too small at O, and 3% too large at H. In four cells of amorphous InGaZnO₄, semicore potentials raised In's by 10%, Ga's by 9% and Zn's by 4%. No value here is corrected for that. In five defects' cells with the usual potentials, a cutoff of 600 eV or four k-points moved an element's in r²SCAN by under 1% on average. No larger cell was tried, and no second code has repeated a film.", "lab_check": "Against seven measured couplings of Zn, Ga and O in crystalline oxides and hydroxides, r²SCAN's median miss was 20%, which misses our bar of 15%, LAK's 20% and HSE06's 18%. r²SCAN's were 20 to 26% too small at three Ga, 43% at the one Zn, and up to 17% too large at three O. With semicore potentials, which we tried afterwards, its median miss was 18%. We found none at In or H, or in a film.", "series": "Quadrupole couplings: oxygen vacancies in amorphous In–Ga–Zn oxide (In:Ga:Zn = 2:3:1)", "cell": {"name": "cell 8, site 119", "atoms_with_no_defect": "In24 Ga36 Zn12 O102", "side_Å": 12.92, "film's_density_g/cm³": 5.81}, "charge": "0", "metals_about_the_vacant_site_in_the_perfect_film": "InGaZn", "atoms_within_4_Å_of_the_defect_or_described_below,_by_their_numbers_in_this_cell,_xyz_in_Å": "the vacant site: 0.00 0.00 0.00; In 20: 0.85 1.02 -1.21; Ga 48: 1.03 0.76 1.52; Zn 71: -1.64 -1.36 -0.46; O 120: -2.16 0.21 -1.61; O 166: 1.31 -0.92 2.20; O 108: -1.87 -1.43 1.52; O 97: -0.67 -2.10 -2.03; O 149: -2.38 1.35 1.48; O 111: -0.82 2.75 -1.33; O 131: 2.15 -2.27 -0.84; O 145: 0.16 0.69 -3.19; In 3: -2.63 1.91 -0.49; O 147: 0.12 1.62 2.97; In 19: 1.84 -2.66 1.24; O 132: 0.00 -3.44 0.66; O 72: 1.89 2.91 -0.67; O 119: 2.68 0.27 -2.38; Ga 45: 0.90 -2.99 -2.04; O 159: 2.72 1.51 2.07; Ga 42: -1.47 2.50 2.60; Ga 31: -1.59 0.18 -3.60; Ga 26: -1.23 -3.07 2.16; Ga 44: -3.06 -0.31 2.56", "about_this_form": ["The film doesn't go back once this defect is undone, so its changes include a lasting rearrangement."], "nuclei": [{"nucleus": "¹⁷O of atom 72", "is": "the most changed O within 4 Å", "neighbours_(and_how_many_O_each_metal_has)": "Zn at 1.98 Å (5 O), In at 2.14 Å (6 O), In at 2.22 Å (4 O), In at 2.35 Å (6 O)", "from_the_defect_Å": 3.53, "in_the_perfect_film": "Zn at 2.06 Å (5 O), In at 2.14 Å (5 O), In at 2.17 Å (6 O), In at 2.30 Å (6 O)", "moved_from_there_Å": 0.14, "in_the_perfect_film_in_r²SCAN": {"C_Q_MHz": -2.43, "η": 0.66}, "C_Q_MHz": {"r²SCAN": -1.9, "LAK": -1.74, "HSE06": -2.05}, "η": {"r²SCAN": 0.21, "LAK": 0.23, "HSE06": 0.16}}, {"nucleus": "¹¹⁵In of atom 20", "is": "a metal with a share of the trapped electrons", "neighbours": "O at 2.12, 2.22, 2.30 and 2.40 Å; nearest metal Ga at 2.75 Å", "from_the_defect_Å": 1.8, "in_the_perfect_film": "O at 2.06, 2.08, 2.14, 2.20 and 2.32 Å; nearest metal Zn at 3.20 Å", "moved_from_there_Å": 0.3, "s_electrons_gained_in_r²SCAN": 0.11, "in_the_perfect_film_in_r²SCAN": {"C_Q_MHz": 178, "η": 0.93}, "C_Q_MHz": {"r²SCAN": -342, "LAK": -350, "HSE06": -365}, "η": {"r²SCAN": 0.35, "LAK": 0.34, "HSE06": 0.34}}, {"nucleus": "⁷¹Ga of atom 48", "is": "a metal with a share of the trapped electrons", "neighbours": "O at 1.84, 1.92 and 1.93 Å; nearest metal In at 2.75 Å", "from_the_defect_Å": 1.98, "in_the_perfect_film": "O at 1.84, 1.88, 1.90, 1.94 and 2.31 Å; nearest metal Ga at 2.94 Å", "moved_from_there_Å": 1.44, "s_electrons_gained_in_r²SCAN": 0.11, "in_the_perfect_film_in_r²SCAN": {"C_Q_MHz": -11.7, "η": 0.58}, "C_Q_MHz": {"r²SCAN": -14.8, "LAK": -16.6, "HSE06": -15.1}, "η": {"r²SCAN": 0.98, "LAK": 0.9, "HSE06": 0.99}}], "other_atoms_within_4_Å": {"columns": "the atom (and its neighbours), its distance from the defect in Å, C_Q in MHz in the perfect film in r²SCAN, the same here in r²SCAN, LAK and HSE06, and η here in r²SCAN", "rows": ["Zn 71 (4 O) 2.19 -19.8 -14.9 -15.2 -15.7 0.13", "O 120 (In2GaZn) 2.71 -2.70 -1.87 -1.83 -1.89 0.87", "O 166 (InGa2) 2.72 3.44 5.30 4.97 5.50 0.31", "O 108 (Ga2Zn, was Ga3) 2.80 4.82 6.56 6.19 6.73 0.20", "O 97 (InGaZn) 2.99 3.54 4.18 3.92 4.34 0.21", "O 149 (InGa2, was InGa3) 3.11 3.32 5.54 5.20 5.76 0.24", "O 111 (In3Ga) 3.16 2.16 2.80 2.68 2.89 0.50", "O 131 (InGa2) 3.24 5.58 5.25 4.87 5.53 0.04", "O 145 (InGaZn2) 3.26 -2.57 -2.88 -2.71 -3.05 0.74", "In 3 (5 O) 3.28 123 -127 -129 -135 0.93", "O 147 (Ga3) 3.39 5.96 6.12 5.75 6.33 0.21", "In 19 (5 O) 3.47 205 191 189 201 0.83", "O 132 (In2Ga) 3.50 3.46 3.76 3.56 3.90 0.41", "O 119 (InGa2Zn) 3.59 3.16 -3.18 -3.11 -3.24 0.89", "Ga 45 (4 O) 3.73 14.0 12.6 12.6 12.9 0.98", "O 159 (InGa2) 3.73 5.33 4.59 4.30 4.75 0.61", "Ga 42 (4 O) 3.90 -20.1 19.7 19.9 20.3 0.61", "Ga 31 (5 O) 3.94 21.6 -22.1 -22.5 -22.9 0.71", "Ga 26 (5 O) 3.95 -7.1 -13.6 -13.8 -14.3 0.90", "Ga 44 (5 O) 4.00 25.9 -16.2 -16.3 -16.9 1.00"]}, "run_times": ["r²SCAN ground state, with core levels and field gradients, in VASP, 2 runs (173 to 174 atoms): 654 to 685 s each on 16 vCPUs (Intel Xeon).", "LAK ground state, with core levels and field gradients, in VASP (173 atoms): 914 s on 16 vCPUs (AMD EPYC).", "HSE06 ground state, with core levels and field gradients, in VASP (173 atoms): 2,658 s on 16 vCPUs (Intel Xeon)."]}